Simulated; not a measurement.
{"material": "amorphous SiO₂/largely crystalline HfO₂ with an oxide layer of 75% W and 25% Lu", "family": "dipole layers between amorphous silica and largely crystalline hafnia", "design": {"dopant": "Lu", "codopant": "W", "share": 75}, "added_cations_1e14_per_cm2": {"Lu": 1.81, "W": 5.44}, "method": "Learned potentials made this structure. NEP89 quenched the two films, and PET-MAD relaxed them, and then, with every mass set to 25 u, melted the middle of the stack at 5000 K, held it at 3200 K for 4.5 ps, cooled it to 1400 K in 9 ps and then to 100 K, and relaxed it. r²SCAN at 500 eV (PAW, Γ point, dipole correction) then relaxed it for up to 12 steps, towards 0.12 eV/Å. Atoms tagged 0 stayed where the potentials put them, and those tagged 2 moved as one body. The undoped stacks' and crystalline oxides' values were calculated beforehand in the DFT code, with the same PAW files. A threshold shift is the vacuum step of a blank, which is the same stack with a layer of HfO₂, less this stack's.", "check_against_measurements": "This method missed its check: for six elements, differences between mean shifts were 0.32 V off, where 0.25 was allowed and predicting no change gives 0.44. That supports a large change's direction, and not its size. The other quantities are unchecked. No measured shift was compared for Lu. No measured shift was compared for W.", "limits": "There is no silicon channel, gate metal or fixed charge, and the layer was put at the interface by hand. The potentials have no explicit long-range electrostatics. PET-MAD's energies favour large dipoles more than r²SCAN's do, so it probably exaggerates differences between layers. The slab's free faces can set its gap. The melt's height is fixed by an assumed volume for each oxide, which the added thickness mostly repeats.", "note": "This is one small glass. Its step scatters from glass to glass by 0.6 to 1.2 V, depending on the layer, so only the mean of many is a prediction. A state's shares are as the DFT code divides it among the atoms, and another division would give other shares.", "zero_of_the_shifts": "The blank only adds HfO₂ to HfO₂, which should shift nothing, yet its vacuum step lies 0.26 ± 0.05 V from that of the stack with no layer, for an unknown cause. So the zero of these shifts is unsure by about that much, and those from the blank were mostly more negative than the measured ones. This layer's mean shift is negative from the blank and positive from the stack with no layer, so the calculation doesn't show which way it moves a threshold.", "threshold_shift_of_all_cells_V": {"mean": -0.038, "standard_error": 0.074, "cells": 126, "mean_from_the_stack_with_no_layer": 0.243}, "r2SCAN": {"vacuum_step_hafnia_less_silica_eV": -1.213, "slab_gap_eV": 2.684, "highest_filled_state_shares": {"Si": 0.0, "O": 0.96, "Hf": 0.04, "W": 0.0, "Lu": 0.0}, "lowest_empty_state_shares": {"Si": 0.0, "O": 0.39, "Hf": 0.04, "W": 0.56, "Lu": 0.0}, "threshold_shift_V": -0.16, "largest_force_left_eV_per_angstrom": 0.059, "dopants": {"Lu": {"effective_coordination_number": 4.76, "oxygen_bond_angstrom": 2.169, "share_of_its_oxygens_on_Si": 0.3, "share_of_its_oxygens_on_Hf": 0.5}, "W": {"effective_coordination_number": 4.56, "oxygen_bond_angstrom": 1.835, "share_of_its_oxygens_on_Si": 0.15, "share_of_its_oxygens_on_Hf": 0.56}}, "Si_O_Si_bridges": 44, "oxygens_on_one_Si": 8, "O_O_bonds": 0}, "structure_from_the_learned_potentials": {"cell_angstrom": [10.5, 10.5, 30.0], "elements": "Si Si Si O Si O Si O O O O Si Si Si Si O O Si O Si Si O O Si O Si O O Si O O Si O Si O Si Si O Si Si Si O O O O O O O O Si O O O O Si O O O O O O O O O O O O O O O O O O Hf Hf O O O O O O O O O Hf O O O O O O O O Hf O O O Hf O Hf O O Hf O Hf Hf Hf O O O Hf O O Hf Hf O O Hf O O Hf Hf O O O Hf Hf O O Hf Hf O Hf O O O O Hf Hf O O Hf O O W O W Lu O O W O O O O O Lu O O O O O O W O O W O O O O O W", "tags": "10111100011101110101110110100110100001000111000001010100100100000101011121111211211122212221211122121122112222222211222211212111121121211212122111111111111111111111111111111", "positions_angstrom": [[3.311, 5.816, 11.162], [4.583, 10.281, 6.097], [6.055, 5.747, 11.004], [9.19, 10.152, 12.156], [10.364, 9.175, 11.572], [8.374, 3.768, 10.062], [7.96, 3.932, 8.483], [3.571, 0.845, 5.339], [2.392, 4.998, 7.601], [1.168, 6.536, 14.572], [6.01, 6.746, 9.71], [8.741, 5.038, 11.037], [2.43, 1.911, 5.856], [2.151, 0.729, 11.162], [4.579, 3.222, 10.376], [3.055, 0.664, 9.824], [4.439, 0.126, 7.7], [1.572, 7.463, 13.298], [9.932, 1.533, 7.356], [5.582, 1.24, 12.557], [8.641, 1.102, 11.514], [4.743, 6.176, 11.861], [4.771, 2.489, 8.878], [2.401, 10.372, 13.922], [5.784, 4.245, 10.453], [3.667, 1.329, 8.502], [3.14, 6.495, 9.706], [2.744, 3.464, 5.428], [8.448, 7.494, 6.654], [10.067, 4.833, 11.864], [1.341, 2.075, 11.225], [3.612, 7.319, 6.384], [2.237, 6.412, 12.237], [7.721, 10.218, 5.916], [0.664, 5.128, 5.735], [2.115, 6.365, 8.433], [6.062, 6.389, 8.123], [7.08, 1.272, 11.911], [2.249, 4.91, 5.976], [8.604, 1.15, 8.209], [9.87, 1.815, 5.752], [3.278, 4.178, 10.858], [9.821, 8.499, 10.259], [8.759, 6.213, 9.921], [9.361, 3.34, 5.414], [0.924, 1.578, 5.287], [7.606, 2.42, 8.024], [9.434, 7.773, 7.932], [8.337, 8.736, 5.614], [9.836, 7.206, 9.338], [4.711, 6.505, 7.262], [4.708, 2.032, 11.458], [7.852, 10.403, 7.528], [7.211, 7.886, 12.996], [9.651, 4.77, 6.158], [9.295, 4.494, 7.73], [0.708, 6.401, 9.176], [6.132, 10.405, 5.57], [3.072, 6.178, 5.328], [5.461, 10.087, 12.893], [4.128, 8.732, 5.798], [7.008, 7.414, 7.348], [8.808, 6.131, 5.824], [6.715, 4.896, 8.112], [2.352, 7.602, 7.394], [0.199, 8.082, 12.713], [8.712, 0.802, 5.172], [1.197, 9.921, 11.12], [2.51, 1.845, 7.483], [8.862, 0.996, 9.877], [7.402, 5.512, 11.864], [9.387, 1.999, 12.71], [8.592, 1.723, 24.754], [0.276, 7.091, 20.258], [5.644, 10.214, 20.068], [0.616, 0.022, 19.753], [2.102, 3.844, 19.388], [8.561, 3.474, 22.8], [10.181, 10.047, 16.152], [5.016, 3.57, 19.202], [0.907, 8.709, 24.828], [7.208, 8.954, 20.254], [2.834, 3.482, 16.535], [4.516, 1.547, 16.877], [4.716, 5.211, 23.284], [8.595, 8.715, 24.764], [8.559, 10.462, 22.808], [0.684, 5.714, 17.096], [5.836, 3.464, 22.988], [3.346, 1.716, 24.766], [8.564, 6.973, 22.798], [4.779, 1.699, 21.124], [0.591, 6.967, 22.999], [6.837, 3.142, 20.127], [0.103, 5.15, 21.045], [4.118, 5.217, 21.186], [3.347, 8.706, 24.754], [7.305, 6.964, 24.38], [9.796, 1.658, 21.223], [9.971, 5.219, 23.285], [3.23, 0.514, 15.191], [5.039, 7.397, 19.374], [7.3, 3.469, 24.38], [3.312, 6.945, 22.806], [3.529, 7.12, 20.674], [8.922, 10.406, 20.601], [9.972, 8.714, 23.297], [3.306, 10.468, 22.809], [3.307, 3.455, 22.8], [3.345, 5.202, 24.76], [9.972, 1.717, 23.292], [0.905, 1.717, 24.822], [0.902, 5.217, 24.818], [7.303, 10.466, 24.388], [5.098, 7.705, 17.357], [6.695, 6.433, 17.741], [0.584, 3.467, 23.002], [2.056, 10.462, 24.398], [6.156, 8.712, 24.812], [0.585, 10.464, 23.014], [3.563, 3.302, 20.68], [0.272, 3.218, 20.327], [6.15, 5.215, 24.81], [5.262, 1.884, 13.991], [8.592, 5.223, 24.751], [2.367, 5.029, 17.815], [2.314, 10.442, 20.904], [5.401, 9.759, 18.036], [6.915, 5.092, 20.505], [2.055, 6.958, 24.391], [7.204, 6.856, 19.713], [4.462, 9.002, 21.217], [4.715, 1.716, 23.29], [9.833, 8.691, 21.194], [6.153, 1.722, 24.813], [4.063, 5.945, 17.23], [9.083, 6.776, 19.35], [4.723, 8.71, 23.288], [9.524, 0.691, 14.545], [5.831, 10.466, 23.004], [2.737, 3.094, 13.925], [2.056, 3.463, 24.389], [5.837, 6.961, 22.989], [2.136, 6.45, 19.366], [3.889, 2.666, 15.194], [5.137, 3.93, 15.437], [6.508, 9.038, 14.006], [5.757, 4.505, 17.375], [3.023, 0.443, 12.537], [8.934, 4.558, 16.845], [0.14, 10.018, 17.926], [0.13, 2.67, 18.215], [10.365, 4.075, 14.638], [0.894, 0.49, 13.992], [1.916, 8.438, 20.894], [8.932, 6.608, 15.155], [0.684, 3.319, 12.701], [8.984, 0.068, 18.497], [1.813, 0.402, 17.472], [7.104, 2.853, 17.989], [7.816, 10.117, 14.6], [7.159, 1.073, 20.356], [9.021, 1.949, 16.038], [10.302, 5.637, 15.47], [1.94, 1.98, 21.007], [0.377, 8.336, 18.296], [3.615, 0.046, 17.353], [8.805, 3.38, 19.557], [2.457, 8.726, 13.839], [3.417, 8.83, 16.793], [3.531, 0.146, 19.283], [5.755, 8.201, 15.416], [8.95, 2.977, 17.574]]}, "structure_after_r2SCAN": {"cell_angstrom": [10.5, 10.5, 30.0], "elements": "Si Si Si O Si O Si O O O O Si Si Si Si O O Si O Si Si O O Si O Si O O Si O O Si O Si O Si Si O Si Si Si O O O O O O O O Si O O O O Si O O O O O O O O O O O O O O O O O O Hf Hf O O O O O O O O O Hf O O O O O O O O Hf O O O Hf O Hf O O Hf O Hf Hf Hf O O O Hf O O Hf Hf O O Hf O O Hf Hf O O O Hf Hf O O Hf Hf O Hf O O O O Hf Hf O O Hf O O W O W Lu O O W O O O O O Lu O O O O O O W O O W O O O O O W", "tags": "10111100011101110101110110100110100001000111000001010100100100000101011121111211211122212221211122121122112222222211222211212111121121211212122111111111111111111111111111111", "positions_angstrom": [[3.306, 5.815, 11.143], [4.583, 10.281, 6.097], [6.055, 5.752, 11.005], [9.206, 10.198, 12.133], [10.301, 9.135, 11.524], [8.356, 3.709, 10.065], [7.96, 3.932, 8.483], [3.571, 0.845, 5.339], [2.392, 4.998, 7.601], [1.14, 6.487, 14.502], [6.014, 6.751, 9.712], [8.735, 4.998, 11.008], [2.43, 1.911, 5.856], [2.07, 0.631, 11.034], [4.556, 3.235, 10.36], [3.057, 0.595, 9.772], [4.439, 0.126, 7.7], [1.523, 7.435, 13.247], [9.932, 1.533, 7.356], [5.59, 1.216, 12.452], [8.644, 1.14, 11.429], [4.733, 6.17, 11.856], [4.771, 2.489, 8.878], [2.354, 10.339, 13.775], [5.754, 4.259, 10.444], [3.667, 1.329, 8.502], [3.165, 6.476, 9.681], [2.744, 3.464, 5.428], [8.448, 7.494, 6.654], [10.099, 4.845, 11.78], [1.231, 1.963, 11.058], [3.612, 7.319, 6.384], [2.205, 6.41, 12.178], [7.721, 10.218, 5.916], [0.664, 5.128, 5.735], [2.115, 6.365, 8.433], [6.062, 6.389, 8.123], [7.079, 1.256, 11.797], [2.249, 4.91, 5.976], [8.604, 1.15, 8.209], [9.87, 1.815, 5.752], [3.244, 4.172, 10.853], [9.613, 8.424, 10.305], [8.736, 6.116, 9.834], [9.361, 3.34, 5.414], [0.924, 1.578, 5.287], [7.606, 2.42, 8.024], [9.434, 7.773, 7.932], [8.337, 8.736, 5.614], [9.795, 7.175, 9.335], [4.711, 6.505, 7.262], [4.679, 2.034, 11.42], [7.852, 10.403, 7.528], [7.21, 7.914, 12.613], [9.651, 4.77, 6.158], [9.295, 4.494, 7.73], [0.718, 6.453, 9.203], [6.132, 10.405, 5.57], [3.072, 6.178, 5.328], [5.408, 10.063, 12.676], [4.128, 8.732, 5.798], [7.008, 7.414, 7.348], [8.808, 6.131, 5.824], [6.715, 4.896, 8.112], [2.352, 7.602, 7.394], [0.146, 8.075, 12.688], [8.712, 0.802, 5.172], [1.13, 9.81, 10.958], [2.51, 1.845, 7.483], [8.903, 0.96, 9.831], [7.408, 5.469, 11.846], [9.367, 2.059, 12.588], [8.491, 1.751, 24.389], [0.203, 7.122, 19.918], [5.55, 10.287, 19.758], [0.511, 0.051, 19.415], [2.038, 3.886, 19.051], [8.46, 3.502, 22.435], [10.099, 9.915, 15.831], [4.99, 3.618, 18.908], [0.806, 8.737, 24.463], [7.12, 9.02, 19.934], [2.806, 3.51, 16.267], [4.477, 1.584, 16.654], [4.615, 5.24, 22.919], [8.494, 8.744, 24.399], [8.458, 10.491, 22.443], [0.521, 5.667, 16.927], [5.735, 3.493, 22.623], [3.245, 1.744, 24.401], [8.464, 7.002, 22.434], [4.676, 1.698, 20.778], [0.49, 6.996, 22.634], [6.806, 3.198, 19.849], [0.027, 5.177, 20.689], [4.036, 5.249, 20.83], [3.246, 8.735, 24.389], [7.204, 6.993, 24.015], [9.717, 1.69, 20.868], [9.871, 5.248, 22.92], [3.237, 0.478, 14.99], [4.98, 7.409, 19.046], [7.199, 3.497, 24.015], [3.212, 6.973, 22.441], [3.456, 7.154, 20.324], [8.832, 10.443, 20.246], [9.871, 8.743, 22.932], [3.205, 10.496, 22.444], [3.206, 3.484, 22.435], [3.244, 5.231, 24.395], [9.871, 1.745, 22.927], [0.804, 1.746, 24.458], [0.801, 5.245, 24.453], [7.202, 10.495, 24.023], [5.039, 7.72, 17.034], [6.671, 6.517, 17.431], [0.483, 3.495, 22.637], [1.956, 10.491, 24.033], [6.055, 8.741, 24.447], [0.484, 10.492, 22.649], [3.499, 3.336, 20.319], [0.213, 3.248, 19.982], [6.05, 5.244, 24.444], [5.33, 1.81, 13.914], [8.491, 5.252, 24.386], [2.298, 5.082, 17.493], [2.193, 10.477, 20.566], [5.326, 9.79, 17.708], [6.864, 5.158, 20.187], [1.954, 6.987, 24.026], [7.142, 6.932, 19.412], [4.394, 9.027, 20.863], [4.614, 1.745, 22.925], [9.749, 8.728, 20.84], [6.052, 1.75, 24.448], [4.025, 5.959, 16.921], [9.008, 6.824, 19.017], [4.622, 8.739, 22.922], [9.465, 0.61, 14.3], [5.73, 10.494, 22.639], [2.793, 3.037, 13.68], [1.955, 3.491, 24.024], [5.736, 6.989, 22.624], [2.073, 6.482, 19.035], [3.918, 2.684, 15.0], [5.122, 3.995, 15.162], [6.472, 8.97, 13.711], [5.767, 4.575, 17.096], [2.963, 0.363, 12.379], [8.782, 4.523, 16.506], [0.074, 10.01, 17.599], [0.046, 2.678, 17.889], [10.409, 3.99, 14.467], [0.874, 0.504, 13.836], [1.842, 8.472, 20.548], [8.858, 6.518, 14.79], [0.752, 3.292, 12.547], [8.906, 0.088, 18.14], [1.725, 0.394, 17.138], [7.029, 2.84, 17.709], [7.726, 10.036, 14.405], [7.082, 1.124, 20.046], [8.927, 1.883, 15.763], [10.193, 5.559, 15.268], [1.86, 2.009, 20.651], [0.347, 8.34, 17.99], [3.552, 0.05, 17.047], [8.742, 3.426, 19.226], [2.41, 8.699, 13.754], [3.343, 8.821, 16.522], [3.433, 0.168, 18.967], [5.674, 8.077, 15.058], [8.856, 2.937, 17.266]]}, "run_times": ["melt and quench of 2 cells with the learned potential PET-MAD, 64 runs (173 atoms): 2,756 to 6,761 s each on 4 vCPUs (AMD EPYC, Intel Xeon).", "r²SCAN relaxation, 127 runs (173 atoms): 136 to 1,190 s each on 16 vCPUs (AMD EPYC, Intel Xeon).", "HSE06 single point, 4 runs (173 atoms): 491 to 932 s each on 16 vCPUs (AMD EPYC, Intel Xeon)."]}